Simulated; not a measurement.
{"formula": "NaPbInCl6", "space_group": "P-31c", "property": "Bader charges", "method": {"name": "r²SCAN+rVV10, with Bader's analysis of the density", "program": "our DFT code", "known_error": "In our tests on over 100 crystals, our DFT code's and VASP's mean charges of an element differed by 0.01 e in the median, and by about 0.3 e at most, in perchlorates, where our DFT code's match a calculation with all the electrons."}, "notes": ["A Bader charge is not an oxidation state: in a salt it's usually smaller, and in an alloy it also counts how the atoms share the space.", "Our own script averages the atoms' charges, and gives any maximum of the density on a bond between two like atoms of a non-metal or metalloid to those atoms.", "The values leave out spin–orbit coupling.", "The remaining notes are on the crystal's structure and ground state.", "Without spin–orbit coupling, the gap in r²SCAN+rVV10 of a halide of Tl or Pb is typically about 10% too narrow.", "With spin–orbit coupling a gap in r²SCAN+rVV10 is usually too narrow, so it needn't be nearer the real one than the gap without."], "structure": {"cell": {"a": 6.798, "c": 12.127}, "sites": [["Na", "2c", "1/3", "2/3", 0.25], ["Pb", "2b", 0, 0, 0], ["In", "2d", "2/3", "1/3", 0.25], ["Cl", "12i", 0.0232, 0.3678, 0.6302]], "relaxed_in": "r²SCAN+rVV10", "starting_structure": "a calculated one from the Alexandria database"}, "values": {"mean_charges_e": {"Na": 0.88, "Pb": 1.39, "In": 1.76, "Cl": -0.67}, "mean_basin_volumes_Å3": {"Na": 8.8, "Pb": 24.5, "In": 13.6, "Cl": 32.3}}, "ground_state": {"method": "r²SCAN+rVV10", "program": "our DFT code", "energy_above_hull_meV_per_atom": 27, "magnetic_order": "none"}, "run_times": {"this_property": ["Our DFT code, r²SCAN+rVV10 single point with Bader charges (18 atoms, 75 k-points): 24 s on 4 vCPUs (Intel Xeon)."]}}